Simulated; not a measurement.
{"formula": "C10H16Li4N2O10", "space_group": "P-1", "property": "Seebeck coefficient against doping and temperature", "of": {"carriers": "electrons"}, "method": {"name": "Boltzmann equation at a constant relaxation time, on r²SCAN's bands with spin–orbit coupling and without rVV10", "program": "The DFT code and BoltzTraP2 26.3.1", "known_error": "In our only tests with gaps over 1 eV in r²SCAN, on three oxides and TiCoSb, whose gaps reach 2.2 eV, it fell short of all 14 measured coefficients, typically by a third. Our checks add no k-points between the lines that a note describes, so a value can occasionally be off by several times what they show, above all where many bands cross near an edge, as in a supercell."}, "notes": ["Each mass is that of one parabolic band with as many electrons and the same conductivity or Seebeck coefficient.", "While one sign of carrier conducts, the coefficient depends on how the relaxation time changes with energy, and not on its length. The second set of values has scattering in proportion to the density of states, which in doped crystals missed measurements by more, nearly always falling short, and sometimes had the wrong sign.", "The highest power factor is sought among the dopings of 10¹⁷ to 10²¹ per cm³ that give the coefficient the carriers' own sign, and leave the Fermi level within 0.5 eV of the gap.", "Doping only moves the Fermi level in the static crystal's bands, which is crude at 10²¹ per cm³. Phonon drag and polarons are left out, and whether the crystal can be so doped or so heated isn't calculated.", "The remaining notes are on the crystal's structure and ground state.", "The gap in r²SCAN+rVV10 is typically 20 to 30% too narrow, by our tests."], "caution": "Some of these results are doubtful; see the notes after them.", "structure": {"cell": {"a": 5.383, "b": 8.376, "c": 8.357, "alpha": 90.74, "beta": 92.82, "gamma": 111.86}, "sites": [["Li", "2i", 0.0876, 0.3043, 0.408], ["Li", "2i", 0.1112, 0.9143, 0.3583], ["C", "2i", 0.0388, 0.0968, 0.01], ["C", "2i", 0.0261, 0.4267, 0.736], ["C", "2i", 0.1561, 0.3676, 0.877], ["C", "2i", 0.3362, 0.0141, 0.7065], ["C", "2i", 0.379, 0.1716, 0.8142], ["O", "2i", 0.0522, 0.6709, 0.389], ["O", "2i", 0.0016, 0.5682, 0.7533], ["O", "2i", 0.1125, 0.9443, 0.6292], ["O", "2i", 0.4563, 0.3236, 0.4282], ["O", "2i", 0.4692, 0.0328, 0.3025], ["N", "2i", 0.1322, 0.1875, 0.8618], ["H", "2i", -0.0658, 0.6124, 0.014], ["H", "2i", 0.1346, 0.8744, 0.9577], ["H", "2i", 0.1932, 0.1468, 0.1088], ["H", "2i", 0.3661, 0.4571, 0.8886], ["H", "2i", 0.4866, 0.2817, 0.7425], ["H", "2i", 0.6164, 0.3759, 0.4978], ["H", "2i", 0.4847, 0.2243, 0.3794], ["H", "2i", 0.5146, 0.1733, 0.9178]], "relaxed_in": "r²SCAN+rVV10", "starting_structure": "a measured one from the Crystallography Open Database"}, "values": {"net_doping_per_cm3": [1e+18, 1e+19, 1e+20, 1e+21], "seebeck_coefficient_microvolt_per_K": {"300 K": [-757, -559, -360, -152], "600 K": [-772, -573, -374, -166], "900 K": [-785, -587, -388, -183]}, "seebeck_coefficient_with_scattering_by_density_of_states_microvolt_per_K": {"300 K": [-778, -579, -380, -172], "600 K": [-783, -584, -385, -176], "900 K": [-792, -594, -394, -189]}, "seebeck_coefficient_by_axis_microvolt_per_K": {"best conducting": {"300 K": [-760, -561, -362, -154], "600 K": [-771, -573, -373, -165], "900 K": [-780, -582, -383, -177]}, "second": {"300 K": [-717, -519, -319, -114], "600 K": [-768, -569, -371, -173], "900 K": [-833, -635, -437, -248]}, "third": {"300 K": [-751, -553, -354, -150], "600 K": [-802, -603, -405, -207], "900 K": [-849, -651, -453, -258]}}, "conductivity_over_relaxation_time_1e18_per_ohm_m_s": {"300 K": [0.0029, 0.029, 0.29, 2.7], "600 K": [0.0021, 0.021, 0.21, 1.9], "900 K": [0.0016, 0.016, 0.16, 1.4]}, "conductivity_over_relaxation_time_by_axis_1e18_per_ohm_m_s": {"best conducting": {"300 K": [0.008, 0.08, 0.8, 7.6], "600 K": [0.0059, 0.059, 0.59, 5.4], "900 K": [0.0044, 0.044, 0.44, 4.0]}, "second": {"300 K": [0.00047, 0.0047, 0.046, 0.36], "600 K": [0.00028, 0.0028, 0.027, 0.24], "900 K": [0.00023, 0.0023, 0.023, 0.21]}, "third": {"300 K": [0.0002, 0.002, 0.02, 0.18], "600 K": [0.00016, 0.0016, 0.016, 0.15], "900 K": [0.00015, 0.0015, 0.015, 0.15]}}, "fermi_level_above_the_conduction_band_bottom_eV": {"300 K": [-0.19, -0.13, -0.07, 0.0], "600 K": [-0.4, -0.28, -0.16, -0.03], "900 K": [-0.63, -0.45, -0.27, -0.08]}, "conductivity_mass_in_electron_masses": {"300 K": [9.7, 9.7, 9.8, 10], "600 K": [13, 13, 13, 15], "900 K": [18, 18, 18, 20]}, "seebeck_mass_in_electron_masses": {"300 K": [7.7, 7.7, 7.6, 6.2], "600 K": [4.3, 4.3, 4.2, 3.6], "900 K": [3.2, 3.2, 3.1, 2.8]}, "highest_power_factor_over_relaxation_time_1e10_W_per_m_K2_s": {"300 K": 6.7, "600 K": 5.6, "900 K": 4.9}, "doping_at_that_power_factor_per_cm3": {"300 K": 6e+20, "600 K": 7e+20, "900 K": 8e+20}, "seebeck_coefficient_at_that_power_factor_microvolt_per_K": {"300 K": -195, "600 K": -203, "900 K": -201}, "gap_of_these_bands_eV": 4.87}, "ground_state": {"method": "r²SCAN+rVV10", "program": "dft", "energy_above_hull_meV_per_atom": 122, "magnetic_order": "none"}, "notes_on_the_results": {"notes": ["The electrons are so heavy that they may hop rather than move in bands, which the calculation assumes.", "The bands have a gap of 4.87 eV, against a gap of 4.87 eV without spin–orbit coupling.", "Within 0.3 eV of their bottom, the conduction bands have minima at the zone-boundary point k = (0, 0.5, −0.5) (one valley) and at the zone-boundary point k = (0, 0.5, 0) (one valley, 0.18 eV higher). Here k is in the reciprocal axes of the conventional cell. Valleys with a barrier of under 15 meV between them count as one. Where two bands cross, the interpolation can make the crossing look like a valley.", "The sums count the calculated bands' states within 1.2 eV of the band edges, with BoltzTraP2's limit on the Fermi function's argument (fd._FD_XMAX) set to 60. For the second set, our script finds the mean squared velocity at each energy in bins of 0.005 meV, on up to eight randomly shifted k-meshes.", "BoltzTraP2 interpolated the bands from 345 k-points that symmetry leaves distinct, and misses further points near the edges by about 1 meV. The crystal's lattice planes lie up to 8.3 Å apart, so each k-point near a band edge was put on a line of 12 across the zone, at right angles to those planes. As a check, the sums were repeated with lines of half as many, and with a Fourier series that is smoother from one line to the next, each time with other random shifts. That changes the given tables of Seebeck coefficients and conductivities by 3% or less, with a coefficient's size taken as at least 86 μV/K and at most 500.", "The values without an axis are for grains of all orientations side by side. In so low a symmetry the axes are the conductivity's principal ones, which are found anew at each doping and temperature. It can conduct under 5% as well along the second and along the third as it does at best, so the coefficient there is of little use.", "The remaining notes are on the crystal's structure and ground state.", "The crystal's relaxation moved far from the starting structure.", "Its volume ends 8% smaller than in the measured structure from which it began."]}, "run_times": {"this_property": ["r²SCAN single point, 2 runs (42 atoms): 8 s (32 k-points) and 16 s (126 k-points) on 16 vCPUs (AMD EPYC).", "r²SCAN single point with band energies, 2 runs (42 atoms, 32 k-points): 10 s (bands at 59 k-points) and 17 s (bands at 132 k-points) on 16 vCPUs (AMD EPYC).", "r²SCAN+SOC single point with band energies, 2 runs (42 atoms, 32 k-points): 24 s (bands at 54 k-points) and 39 s (bands at 64 k-points) on 16 vCPUs (AMD EPYC).", "r²SCAN+SOC single point with band energies, 2 runs (42 atoms, 32 k-points): 72 s (bands at 136 k-points) and 1.8 min (bands at 137 k-points) on 16 vCPUs (Intel Xeon).", "BoltzTraP2, band interpolation and Boltzmann transport, 3 runs (42 atoms, 11 bands): from 10 s to 17 s (both of those: 345 irreducible k-points) on 4 vCPUs (AMD EPYC), summing to 41 s.", "BoltzTraP2, band interpolation and search for valleys (42 atoms, 11 bands, 78 irreducible k-points): 2 s on 4 vCPUs (Intel Xeon).", "Together these used 80 vCPU-minutes."]}}